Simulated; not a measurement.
{"formula": "Bi2Te2O5(TeO3)2", "space_group": "P2_1/c", "property": "point defect", "of": {"defect": "interstitial Bi"}, "method": {"name": "DD-RSH-CAM supercell at one k-point, with the atoms held where r²SCAN left them after a search in PBEsol, and corrected for its size", "program": "VASP 6.6.1, with our DFT code for the band gap and the permittivities, and pydefect 0.10.1 for the correction", "known_error": "This sort of defect wasn't checked systematically, but donors' levels deeper than 0.1 eV were 0.4 eV from measured ones on average, and anion vacancies' 0.2 eV."}, "notes": ["Charges from +5 to −3 were calculated, in a supercell of 136 atoms whose images lie 10.7 Å apart. There, at one mean-value k-point, away from Γ, VASP relaxed 30 defect structures with PBEsol, and then, with r²SCAN, the best at each charge that the defect held. A relaxation stops, often at its first step in the second functional, once it is predicted to gain under 4 meV more in the first or 8 meV in the second, and that gain is counted. One that runs out of steps may have up to 50 meV left. The size correction (after Kumagai and Oba) uses a static permittivity of 25 to 30 by axis.", "Each charge's spin was chosen in PBEsol, at a k-point that splits degenerate levels, so a higher one may be the true one. Only its likeliest places were calculated, so a lower one may have been missed. Only the nearest neighbours are listed, so longer bonds may be left out.", "The remaining notes are on the crystal's structure and ground state.", "Without spin–orbit coupling, the gap in r²SCAN of a compound of Pb, Bi or Po can be far wider than the real one, as it is in PbTe and Bi₂Te₃.", "With spin–orbit coupling a gap in r²SCAN is usually too narrow, so it needn't be nearer the real one than the gap without."], "caution": "Some of these results are doubtful; see the notes after them.", "structure": {"cell": {"a": 7.019, "b": 8.015, "c": 19.64, "beta": 105.76}, "sites": [["Bi", "4e", 0.143, 0.1183, 0.0778], ["Bi", "4e", 0.347, 0.6106, 0.915], ["Te", "4e", 0.0351, 0.1643, 0.2542], ["Te", "4e", 0.1827, 0.6431, 0.0722], ["Te", "4e", 0.3395, 0.1197, 0.926], ["Te", "4e", 0.4874, 0.0846, 0.7424], ["O", "4e", 0.0571, 0.6762, 0.9702], ["O", "4e", 0.0637, 0.6466, 0.3444], ["O", "4e", 0.0991, 0.0717, 0.958], ["O", "4e", 0.2062, 0.5226, 0.7666], ["O", "4e", 0.2077, 0.154, 0.7493], ["O", "4e", 0.2439, 0.169, 0.3925], ["O", "4e", 0.321, 0.6544, 0.5836], ["O", "4e", 0.3673, 0.519, 0.0373], ["O", "4e", 0.3856, 0.6033, 0.1885], ["O", "4e", 0.4616, 0.1724, 0.0218], ["O", "4e", 0.4765, 0.224, 0.6649]], "relaxed_in": "r²SCAN", "starting_structure": "a measured one from the Crystallography Open Database"}, "values": {"host_band_gap_eV": 4.83, "stable_charges": [5, 4, 3, -1, -2, -3], "transition_levels": [{"charges": "+5/+4", "above_valence_band_eV": 1.03, "below_conduction_band_eV": 3.8}, {"charges": "+4/+3", "above_valence_band_eV": 1.55, "below_conduction_band_eV": 3.28}, {"charges": "+3/-1", "above_valence_band_eV": 2.88, "below_conduction_band_eV": 1.95}, {"charges": "-1/-2", "above_valence_band_eV": 3.42, "below_conduction_band_eV": 1.41}, {"charges": "-2/-3", "above_valence_band_eV": 4.16, "below_conduction_band_eV": 0.67}]}, "ground_state": {"method": "r²SCAN", "program": "our DFT code", "energy_above_hull_meV_per_atom": 0, "magnetic_order": "none"}, "notes_on_the_results": {"notes": ["VASP then ran DD-RSH-CAM on nine of the defect's structures and on the perfect cell, with the atoms held. Those are the states that were stable in r²SCAN or might become so, and the hybrid hasn't tested any other charge. The valence-band top is the perfect cell's highest level, moved by r²SCAN's step from its k-point to the true top, and the gap of 4.8 eV is DD-RSH-CAM's by our DFT code. These values leave out spin–orbit coupling, which narrows the ground state's gap by 0.27 eV. DD-RSH-CAM's share of exact exchange falls from 100% at short range to 20% at long range, which is the inverse of the crystal's electronic permittivity, and is half way between at 0.4 Å.", "As the Fermi level rises through the gap, the defect's charge goes from +5 to +4, then +3, then −1, then −2, then −3. (+5/+4) lies 1.03 eV above the valence-band top and 3.80 eV below the conduction-band bottom. (+4/+3) lies 1.55 eV above the valence-band top and 3.28 eV below the conduction-band bottom. (+3/−1) lies 2.88 eV above the valence-band top and 1.95 eV below the conduction-band bottom. It takes more than one electron at once (negative U), and there the charge +2 lies 0.42 eV higher, +1 lies 0.10 eV higher and 0 lies 0.25 eV higher. (−1/−2) lies 3.42 eV above the valence-band top and 1.41 eV below the conduction-band bottom. (−2/−3) lies 4.16 eV above the valence-band top and 0.67 eV below the conduction-band bottom.", "Counting from the valence-band top, the study from r²SCAN's energies, in HSE06's gap of 4.1 eV, has (+5/+4) at 0.85 eV; (+4/+3) at 0.95 eV; (+3/+1) at 2.22 eV; (+1/−1) at 2.30 eV; (−1/−2) at 2.91 eV; (−2/−3) at 3.54 eV. That puts (+5/+4) 3.22 eV, (+4/+3) 3.11 eV, (+3/+1) 1.85 eV, (+1/−1) 1.77 eV, (−1/−2) 1.16 eV and (−2/−3) 0.52 eV below HSE06's conduction-band bottom.", "At a charge of +3, it has 3 O at 2.13 to 2.18 Å, and 4 O atoms have moved 0.7 to 0.8 Å off their sites. At a charge of +4, with one unpaired electron and 73% of the atoms' spin on two O and one Te, it has 3 O at 2.15 to 2.19 Å, and 5 O atoms have moved 0.7 to 0.9 Å off their sites. At a charge of +5, it has 5 O at 2.19 to 2.55 Å, and 2 O atoms have moved 1.2 Å off their sites. At a charge of −1, it has 2 O at 2.12 to 2.26 Å, and 4 O atoms have moved 1.1 to 1.4 Å off their sites. At a charge of −2, with one unpaired electron and 60% of the atoms' spin on one Bi, it has 1 O at 2.13 Å, and 4 O atoms have moved 1.2 to 1.6 Å off their sites.", "At a charge of 0, DD-RSH-CAM leaves a force of 1.7 eV/Å, net of any in the perfect cell, on an atom of a localised state that misses being stable by 0.25 eV, so that state might gain up to some tenths of an eV by relaxing.", "At a charge of +5 at least one starting structure didn't settle, or rearranged the whole cell, and is left out. At a charge of +5 the correction for the cell's size is 1.4 eV. It takes the charge as a point, and hasn't been tested here at so high a charge, so what rests on that state is less sure than usual.", "In the study in r²SCAN, the last electron at a charge of −3 is bound hardly more deeply, if at all, than one that traps itself in the perfect crystal, which gains 0.90 eV with its self-interaction avoided. So it may belong or pass to the host, and that charge may not be stable. In our tests on nine oxides of Zn, Cd or main-group metals, DD-RSH-CAM's gap was always wider than the measured one, by 0.7 eV on average. So this gap may be too wide, and levels may lie nearer one edge or both than is given.", "The remaining notes are on the crystal's structure and ground state.", "The ground state's band edges weren't searched for again with spin–orbit coupling, so its gap with that may be too wide."]}, "run_times": {"this_property": ["Our DFT code, r²SCAN DFPT permittivity and Born charges with their ground state (68 atoms, 12 k-points, further k-points of its own for the field's response): 1.8 min on 16 vCPUs (AMD EPYC).", "Our DFT code, RPA@r²SCAN dielectric matrix at one q-point with its ground state (68 atoms, 2 k-points, 4,436 empty bands, 100 eV screening cutoff): 16 min on 16 vCPUs (AMD EPYC).", "Our DFT code, DD-RSH-CAM single point (68 atoms, 4 k-points): 4.4 min on 32 vCPUs (AMD EPYC).", "Our DFT code, DD-RSH-CAM's screened stand-in single point with band energies (68 atoms, 4 k-points, bands at 3 k-points): 8.0 min on 32 vCPUs (AMD EPYC).", "Our DFT code, r²SCAN single point (68 atoms, 12 k-points): 15 s on 16 vCPUs (AMD EPYC).", "Our DFT code, HSE06 single point with band energies (68 atoms, 4 k-points, bands at 3 k-points): 6.6 min on 32 vCPUs (AMD EPYC).", "Our DFT code, r²SCAN single point with band energies (68 atoms, 24 k-points, bands at 4 k-points): 29 s on 16 vCPUs (AMD EPYC).", "Our DFT code, r²SCAN DFPT Γ-point phonons, permittivity and Born charges with their ground state (68 atoms, 12 k-points, further k-points of its own for the field's response): 11 min on 16 vCPUs (AMD EPYC).", "Our DFT code, r²SCAN DFPT Γ-point phonons with their ground state (68 atoms, 40 k-points): 42 min on 16 vCPUs (AMD EPYC).", "pydefect, finite-size charge corrections, 45 runs: 2 to 5 s each on 4 vCPUs, summing to 2.1 min.", "Its runs, timed or not, include those on the perfect crystal, and the semilocal search for the defect's structures."]}}